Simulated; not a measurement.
{"formula": "Bi2TeSe2", "space_group": "R-3m", "property": "point defect", "of": {"defect": "interstitial H"}, "method": {"name": "r²SCAN+rVV10 supercell at one k-point, searched from several starting structures in PBEsol, corrected for its size, and set against HSE06's band edges", "program": "VASP 6.6.1, with our DFT code for the band edges and the permittivity, and pydefect 0.10.1 for the correction", "known_error": "Hydrogen's levels were 0.07 eV from measured ones on average in eight semiconductors; formation energies were 0.5 eV off for Schottky and Frenkel pairs, nearly all in halides, and a like calculation of neutral oxygen vacancies was 0.8 eV off."}, "notes": ["Charges from +1 to −1 were calculated, in a supercell of 50 atoms whose images lie 11.2 Å apart. There, at one mean-value k-point, away from Γ, VASP relaxed eleven defect structures with PBEsol, and then, with r²SCAN+rVV10, the best at each charge that the defect held. A relaxation stops, often at its first step in the second functional, once it is predicted to gain under 4 meV more in the first or 8 meV in the second, and that gain is counted. One that runs out of steps may have up to 50 meV left. The size correction (after Kumagai and Oba) uses a static permittivity of 16 to 104 by axis.", "H₂ is taken as no richer than at 1000 K and 1 bar, and all else is at 0 K.", "Only its likeliest places were calculated, so a lower one may have been missed. Only the nearest neighbours are listed, so longer bonds may be left out.", "The remaining notes are on the crystal's structure and ground state.", "The ground state's two gaps alone don't show whether spin–orbit coupling has inverted the bands.", "Without spin–orbit coupling, the gap in r²SCAN+rVV10 of a compound of Pb, Bi or Po can be far wider than the real one, as it is in PbTe and Bi₂Te₃.", "With spin–orbit coupling a gap in r²SCAN+rVV10 is usually too narrow, unless the bands are inverted, so it needn't be nearer the real one than the gap without."], "caution": "The crystal's structure or ground state is in some doubt; see the notes after the results.", "structure": {"cell": {"a": 4.236, "c": 29.873}, "sites": [["Bi", "6c", 0, 0, 0.4043], ["Te", "3a", 0, 0, 0], ["Se", "6c", 0, 0, 0.2122]], "relaxed_in": "r²SCAN+rVV10", "starting_structure": "a calculated one from the Materials Project"}, "values": {"host_band_gap_eV": 1.19, "stable_charges": [1, -1], "transition_levels": [{"charges": "+1/-1", "above_valence_band_eV": 0.95, "below_conduction_band_eV": 0.24}], "formation_energy_with_fermi_level_at_valence_band_top_eV": {"+1": 0.55, "-1": 2.45}, "formation_energy_with_fermi_level_in_mid_gap_eV": 1.15, "growth_for_these_energies": {"favours_the_defect": "most", "chemical_potentials_from_elements_at_0_K_eV": {"H": -0.71}, "in_equilibrium_with": ["H₂ gas at 1000 K and 1 bar"]}}, "ground_state": {"method": "r²SCAN+rVV10", "program": "our DFT code", "energy_above_hull_meV_per_atom": 41, "magnetic_order": "none"}, "notes_on_the_results": {"notes": ["Aligned by the mean electrostatic potential, HSE06's valence-band top lies 0.18 eV below r²SCAN+rVV10's, and its conduction-band bottom 0.03 eV above r²SCAN+rVV10's, whose gap is 0.98 eV with the supercell's settings. These values leave out spin–orbit coupling, which narrows the ground state's gap by 0.92 eV. Unless it is said below, a deep level stays put while those edges move, so its depth changes by that edge's shift.", "The level (+1/−1) takes more than one electron at once (negative U), and there the charge 0 lies 0.24 eV higher by a hydrogen-like estimate.", "At a charge of +1, it has 1 Se at 1.55 Å. At a charge of −1, it has 1 Bi at 1.82 Å, and one Bi atom has moved 0.9 Å towards it.", "The remaining notes are on the crystal's structure and ground state.", "Another structure of this formula, one from the Materials Project in space group R3m, lies 40 meV per atom below the crystal."]}, "run_times": {"this_property": ["Our DFT code, r²SCAN single point, 2 runs (5 atoms): 6 s (81 k-points) and 6 s (338 k-points) on 4 vCPUs (Intel Xeon).", "Our DFT code, r²SCAN single point with band energies, 4 runs (5 atoms): from 5 s (121 k-points, bands at 4 k-points) to 8 s (81 k-points, bands at 59 k-points) on 4 vCPUs, summing to 26 s.", "Our DFT code, HSE06 single point with band energies (5 atoms, 100 k-points, bands at 7 k-points): 65 s on 16 vCPUs (AMD EPYC).", "Our DFT code, r²SCAN DFPT Γ-point phonons, permittivity and Born charges with their ground state (5 atoms, 200 k-points, 1,350-point k-mesh for the density and further k-points of its own for the field's response): 44 s on 16 vCPUs (AMD EPYC).", "pydefect, finite-size charge corrections, 11 runs: 2 to 3 s each on 4 vCPUs, summing to 29 s.", "Its runs, timed or not, include those on the perfect crystal, and any on an element, but not those behind its hull of competing phases."]}}